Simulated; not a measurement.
{"formula": "Gd2NF3", "space_group": "Ibam", "property": "altermagnetism and spin splitting", "method": {"name": "r²SCAN", "program": "dft", "known_error": "Its classing of a given order agreed with a second analysis for all 137 antiferromagnets in our tests, so it is as sure as the calculated order and structure."}, "notes": ["The remaining notes are on the crystal's structure and ground state.", "The gap of a halide in r²SCAN is typically 25 to 35% too narrow, by our tests.", "r²SCAN can choose the wrong magnetic order, or give one to a crystal that really has none."], "values": {"is_altermagnet": false, "largest_spin_moment_within_a_sphere_μB": 6.83, "best_other_order_less_best_altermagnet_meV_per_magnetic_atom": -1.4}, "structure": {"cell": {"a": 5.804, "b": 10.983, "c": 5.824}, "sites": [["Gd", "8j", 0.2259, 0.1003, 0], ["N", "4a", 0, 0, 0.25], ["F", "4b", 0.5, 0, 0.25], ["F", "8j", 0.0851, 0.2884, 0]], "relaxed_in": "r²SCAN", "starting_structure": "a calculated one, made by putting other elements into a structure from the Materials Project or the Crystallography Open Database and relaxing it with the learned potential PET-OMat"}, "ground_state": {"method": "r²SCAN", "program": "dft", "energy_above_hull_meV_per_atom": 70, "magnetic_order": "antiferromagnetic"}, "notes_on_the_results": {"notes": ["In the calculated order, spins are opposed in all of the Gd–Gd pairs at 3.43 Å and in all at 3.65 Å. The real crystal's pattern can be another.", "It isn't an altermagnet, since an inversion takes one spin's atoms to the other's, which makes the two spins' bands the same at every k-point. Of the orders that were searched, the best altermagnet lies 1.4 meV per Gd higher. That compares the best order of each sort on the structure and k-points of the search's rougher runs, and so leaves out what each gains by relaxing.", "The remaining notes are on the crystal's structure and ground state.", "The crystal lies 70 meV per atom above another structure of this formula, one built by analogy with a form of La₂NF₃, in space group C2/m."]}}